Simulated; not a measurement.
{"formula": "PbPd2O4", "space_group": "I4_1/a", "property": "relaxed structure and formation energy", "method": {"name": "r²SCAN", "program": "dft", "known_error": "On oxides and halides in our tests, it missed measured formation enthalpies by 0.07 eV per atom and volumes by 1% on average. Its competing phases and elements may have used one too. Put on one zero, their energies agreed within 0.13 meV per atom in nine of ten, but about one magnetic run in fifty ended in another state."}, "notes": ["A learned potential took the relaxation's first steps, and DFT finished it. No distortion of lower symmetry was looked for, except any that an order of spins or orbitals brings, so the crystal may be unstable against one.", "The values with spin–orbit coupling rest on a further run, with no atom moved. All the others leave it out. In our tests on four compounds of Pb, formation energies lay 0.12 eV per atom below measured enthalpies on average without the coupling, and 0.03 below with it.", "The hull is built from a list of measured and predicted phases of these elements, in the same method. Most of those were relaxed by a learned potential and then loosely by DFT, which in a few left the potential's cell as it was.", "In our tests the cohesive energies of 22 transition metals missed by 0.4 eV per atom on average, and a compound carries its elements' errors in proportion.", "Without spin–orbit coupling, which lowers free atoms of Tl, Pb, Bi and Po, the cohesive energy is too high.", "The states at the Fermi level are averaged over about 0.1 eV.", "The formation energy is relative to fcc Pb, fcc Pd (ferromagnetic in r²SCAN, unlike the real metal; the moments lower it by about 10 meV per atom) and O₂ molecules."], "caution": "Some of these results are doubtful; see the notes after them.", "structure": {"origin_choice": 2, "cell": {"a": 5.83, "c": 10.066}, "sites": [["Pb", "4a", 0, 0.25, 0.125], ["Pd", "8d", 0, 0, 0.5], ["O", "16f", 0.1612, 0.0532, 0.3265]], "relaxed_in": "r²SCAN", "before_relaxation": {"source": "a calculated one from the Materials Project", "space_group": "I4_1/a", "origin_choice": 2, "cell": {"a": 5.837, "c": 10.083}, "sites": [["Pb", "4a", 0, 0.25, 0.125], ["Pd", "8d", 0, 0, 0.5], ["O", "16f", 0.161, 0.0526, 0.3266]]}}, "values": {"formation_energy_eV_per_atom": -0.801, "energy_above_hull_meV_per_atom": 1, "cohesive_energy_eV_per_atom": 4.0, "band_gap_eV": 0.0, "states_at_fermi_level_per_eV_per_atom": 0.45, "unenhanced_sommerfeld_coefficient_mJ_per_K2_per_mol_of_atoms": 1.07, "density_g_per_cm3": 9.4, "volume_Å3_per_atom": 12.22, "magnetic_order": "none", "formation_energy_with_spin_orbit_eV_per_atom": -0.761, "band_gap_with_spin_orbit_eV": 0.0, "states_at_fermi_level_with_spin_orbit_per_eV_per_atom": 0.45, "dimensions_of_bonding": 3, "is_polar": false, "nearest_neighbours_Å": {"Pd–O": 2.0, "Pb–O": 2.34}, "neighbours": {"Pb": "8 O (4 at 2.34 and 4 at 2.51 Å) [distorted PbO₈ triangular dodecahedron]", "Pd": "4 O (2 at 2.00 and 2 at 2.01 Å) and 2 Pd at 2.91 Å [PdO₄ square, angles 83 to 97°]", "O": "2 Pd at 2.00 and 2.01 Å (109° apart) and 2 Pb at 2.34 and 2.51 Å"}, "shortest_distances_of_other_pairs_Å": {"Pb–Pd": 3.49, "Pb–Pb": 3.85}, "lowest_mixture_of_other_formulas": [{"formula": "PbPd6O8", "space_group": "Fm-3m", "share_of_atoms": 0.714, "formation_energy_eV_per_atom": -0.736, "structure_is_by_analogy": true}, {"formula": "PbO2", "space_group": "P4_2/mnm", "share_of_atoms": 0.286, "formation_energy_eV_per_atom": -0.964, "structure_is_from": "the Materials Project"}], "energy_above_that_mixture_meV_per_atom": 1}, "notes_on_the_results": {"notes": ["Learned potentials relaxed some other structures of this formula and put them higher, and DFT didn't calculate them, so one may still be lower. The nearest is in space group P-1, and is estimated to lie about 10 meV per atom higher.", "The relaxed crystal is itself among the listed phases, one from the Materials Project, and the Materials Project or the COD lists a sample in its space group.", "No lower state came from starting with parallel or opposed spins. The first, coarse run had moments, which died in the relaxation."]}, "run_times": {"relaxation_and_ground_state": ["r²SCAN single point, 3 runs (14 atoms): from 10 s (200 k-points, light settings) to 16 s (4×4×4 k-mesh, spin-polarised) on 4 vCPUs (AMD EPYC), summing to 37 s.", "r²SCAN single point, 9 runs: from 7 s (14 atoms, 6×6×6 k-mesh, spin-polarised, light settings) to 25 s (28 atoms, 108 k-points, spin-polarised, light settings) on 16 vCPUs (AMD EPYC), summing to 2.2 min.", "r²SCAN relaxation, 2 runs (14 atoms, 245 k-points, spin-polarised, 5 steps): 15 to 18 s each on 16 vCPUs (AMD EPYC).", "r²SCAN single point with band energies (14 atoms, 245 k-points, bands at 209 k-points): 15 s on 16 vCPUs (AMD EPYC).", "r²SCAN single point with density of states (14 atoms, 5×5×5 k-mesh, 10×10×10 k-mesh for the density of states): 7 s on 16 vCPUs (AMD EPYC).", "r²SCAN+SOC single point with density of states (14 atoms, 5×5×5 k-mesh, 10×10×10 k-mesh for the density of states): 25 s on 16 vCPUs (AMD EPYC).", "Together these used 59 vCPU-minutes."]}}